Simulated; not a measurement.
{"material": "amorphous Ta₇₇La₂₃ oxide", "family": "optical oxide films and glasses", "design": {"base": "Ta", "second": "La", "second_percent": 23, "third": null, "third_percent": 0, "fourth": null, "fourth_percent": 0}, "nominal_atomic_percent": {"La": 7.03, "O": 69.42, "Ta": 23.55}, "method": "One cell of this glass, which learned potentials quenched from the melt and DFT then relaxed. One cell's values scatter about the glass's. Springs kept the hot anions from pairing. So fast a quench leaves more disorder than a real glass has, and the composition may really crystallise or unmix. VASP then calculated the cells in r²SCAN+rVV10 at one k-point, without spin. A learned potential proposes how the ions follow a strain or a field, and directions in which it slides are pinned. That can leave one cell's modulus a fifth too high. The moduli are Voigt's averages, an upper bound. Neighbours are counted within 1.32 times the cation's usual distance to its three nearest anions, and their means are over the cations. The mean bond length averages each kind of bond's median. The formation energy is from the elements' crystals and molecules, with no correction. The electrons' responses are plain r²SCAN's. The spectrum is of independent electrons on a finer mesh, with the empty bands raised by HSE06's shift. Tauc's line is fitted where α is 30,000 to 200,000 per cm, and no gap is given where it ends well below the cells' lowest transitions. The index is at 633 nm, from ε∞ in a finite field, with that spectrum's dispersion.", "check_against_measurements": {"summary": "Against measurements on dense films and bulk glasses of oxides and oxynitrides, this method's mean error, and its root-mean-square error in a change, were: density 1% low and 5% (45 cases); Young's modulus 18% low and 21% (29 cases); index 1% high and 3% (34 cases); dielectric constant κ 3% low and 37% (76 cases); Tauc gap 13% low and 23% (31 cases, and 1 with no value). Over amorphous materials of all sorts, they were 1% high and 2% for 50 bond lengths, and 1% high and 13% for 53 coordination numbers. No formation energy or thermal conductivity was compared.", "properties": {"density": {"bar": "met", "least_change_taken_as_resolved": "12%"}, "Young's modulus": {"bar": "missed, with an error in a change of 21% (23% among films), against a bar of 11% and 64% for predicting no change", "least_change_taken_as_resolved": "26%"}, "refractive index": {"bar": "missed, with an error in a change of 4.1% among films, against a bar of 3.5% and 19% for predicting no change", "least_change_taken_as_resolved": "7%"}, "dielectric constant κ": {"bar": "missed, with an error in a change of 37% (45% among films), against a bar of 15% and 90% for predicting no change", "least_change_taken_as_resolved": "57%"}, "Tauc gap": {"bar": "missed, with an error in a change of 23%, against a bar of 9% and 39% for predicting no change", "least_change_taken_as_resolved": "26%"}, "mean bond length": {"bar": "missed, with an error in a change of 2.7% among films, against a bar of 2% and 22% for predicting no change", "least_change_taken_as_resolved": "4%"}, "mean coordination number": {"bar": "missed, with an error in a change of 13% (15% among films), against a bar of 10% and 69% for predicting no change", "least_change_taken_as_resolved": "17%"}}}, "atoms_in_the_cell": {"La": 7, "O": 68, "Ta": 23}, "density_g_per_cm3": 7.326, "youngs_modulus_gpa": 94.598, "mean_coordination": 6.1, "mean_bond_length_angstrom": 2.116, "formation_energy_ev_per_atom": -3.222, "static_dielectric_constant": 18.836, "refractive_index": 2.062, "tauc_gap_ev": 5.099, "bulk_modulus_gpa": 83.624, "shear_modulus_gpa": 36.066, "electronic_dielectric_constant": 4.099, "hse06_gap_between_levels_at_gamma_ev": 5.073, "failures": [], "structure_from_the_learned_potential": {"cubic_cell_side_angstrom": 11.268, "positions_angstrom": {"La": [[1.714, 4.647, 0.808], [4.35, 8.152, 8.548], [7.905, 2.406, 2.506], [6.756, 10.436, 6.888], [8.939, 3.221, 6.416], [2.522, 10.448, 0.27], [1.069, 8.477, 3.259]], "O": [[7.374, 4.696, 10.506], [2.635, 6.583, 4.392], [0.396, 0.682, 3.731], [10.32, 3.874, 8.398], [3.606, 3.295, 0.995], [6.612, 8.763, 2.166], [6.592, 7.917, 7.477], [7.495, 5.998, 2.145], [4.755, 3.541, 6.815], [6.881, 0.861, 10.076], [2.238, 8.756, 9.867], [10.495, 1.229, 8.339], [10.728, 9.009, 10.357], [2.6, 4.17, 9.686], [10.417, 0.623, 10.855], [9.647, 5.126, 4.675], [0.722, 6.177, 9.618], [8.201, 2.66, 8.666], [1.457, 3.337, 2.834], [5.892, 6.941, 0.223], [8.089, 9.962, 0.008], [9.112, 7.418, 3.488], [5.331, 0.894, 5.984], [6.495, 6.316, 4.894], [6.94, 9.066, 4.616], [9.586, 2.039, 4.464], [3.164, 1.654, 4.808], [5.339, 2.088, 3.189], [0.405, 7.394, 5.344], [7.67, 0.282, 4.03], [2.277, 9.882, 4.768], [1.955, 7.804, 7.567], [5.922, 9.926, 9.131], [8.118, 7.318, 9.856], [5.002, 7.038, 3.018], [4.362, 4.32, 4.357], [6.29, 2.739, 0.773], [4.868, 5.873, 8.879], [1.765, 0.543, 9.776], [1.347, 2.641, 7.784], [2.607, 0.318, 7.027], [0.305, 6.155, 2.4], [8.776, 5.823, 7.247], [8.744, 2.552, 11.188], [2.889, 0.894, 2.024], [4.713, 10.629, 3.861], [10.526, 7.821, 7.813], [3.21, 6.462, 0.675], [6.391, 0.129, 1.574], [6.985, 3.068, 5.083], [8.999, 8.035, 5.986], [10.607, 9.786, 4.708], [0.273, 9.833, 1.413], [8.685, 9.536, 7.99], [5.262, 3.101, 9.444], [0.27, 3.379, 10.407], [3.036, 8.842, 2.002], [0.298, 5.411, 6.813], [4.522, 9.63, 6.61], [0.362, 10.21, 7.595], [9.495, 6.395, 0.68], [9.429, 11.237, 2.217], [4.729, 9.226, 0.043], [9.535, 3.969, 2.2], [4.551, 0.557, 11.221], [2.504, 4.967, 7.366], [9.174, 11.202, 6.119], [4.046, 6.691, 6.386]], "Ta": [[4.386, 7.699, 1.269], [1.134, 0.736, 8.128], [6.397, 10.414, 3.209], [10.017, 2.405, 9.781], [1.984, 6.507, 6.254], [9.987, 10.349, 0.42], [7.617, 6.256, 0.118], [4.126, 4.299, 8.491], [10.09, 6.416, 5.913], [1.911, 1.694, 3.397], [4.658, 1.884, 1.357], [8.28, 7.595, 8.022], [6.985, 2.758, 10.159], [9.771, 0.214, 4.103], [6.254, 10.542, 10.88], [3.588, 10.855, 5.557], [5.19, 2.612, 5.169], [7.211, 7.457, 3.542], [0.622, 8.009, 9.243], [10.139, 9.618, 6.608], [0.921, 4.331, 8.564], [4.562, 6.096, 4.661], [9.762, 5.765, 2.461]]}}, "structure_relaxed_by_dft": {"cubic_cell_side_angstrom": 11.214, "positions_angstrom": {"La": [[1.683, 4.613, 0.8], [4.316, 8.102, 8.476], [7.897, 2.358, 2.444], [6.73, 10.382, 6.852], [8.941, 3.251, 6.354], [2.512, 10.406, 0.267], [1.078, 8.455, 3.222]], "O": [[7.416, 4.663, 10.459], [2.618, 6.551, 4.328], [0.389, 0.666, 3.717], [10.232, 3.881, 8.344], [3.59, 3.292, 1.022], [6.679, 8.688, 2.156], [6.551, 7.872, 7.428], [7.525, 5.921, 2.192], [4.696, 3.536, 6.763], [6.839, 0.851, 9.989], [2.252, 8.75, 9.804], [10.446, 1.215, 8.278], [10.663, 8.981, 10.285], [2.555, 4.168, 9.651], [10.381, 0.629, 10.797], [9.654, 4.982, 4.616], [0.701, 6.21, 9.491], [8.161, 2.641, 8.619], [1.427, 3.347, 2.848], [5.893, 6.864, 0.287], [8.036, 9.902, 0.001], [9.117, 7.234, 3.72], [5.305, 0.876, 5.97], [6.453, 6.223, 4.908], [6.884, 8.987, 4.609], [9.544, 2.045, 4.412], [3.152, 1.637, 4.801], [5.331, 2.042, 3.177], [0.388, 7.38, 5.269], [7.636, 0.254, 4.04], [2.246, 9.853, 4.726], [1.95, 7.81, 7.474], [5.863, 9.874, 9.053], [8.091, 7.284, 9.811], [5.031, 7.011, 3.021], [4.312, 4.248, 4.278], [6.246, 2.734, 0.758], [4.857, 5.841, 8.857], [1.795, 0.67, 9.794], [1.334, 2.657, 7.742], [2.582, 0.274, 7.021], [0.332, 6.115, 2.391], [8.711, 5.819, 7.105], [8.683, 2.478, 11.148], [2.866, 0.897, 2.018], [4.694, 10.545, 3.836], [10.46, 7.765, 7.706], [3.167, 6.435, 0.672], [6.359, 0.13, 1.552], [6.964, 3.059, 5.067], [8.916, 8.114, 5.985], [10.579, 9.761, 4.745], [0.265, 9.78, 1.403], [8.643, 9.508, 8.017], [5.213, 3.072, 9.384], [0.223, 3.421, 10.352], [3.052, 8.822, 2.015], [0.25, 5.419, 6.71], [4.505, 9.55, 6.543], [0.382, 10.076, 7.755], [9.472, 6.473, 0.754], [9.354, 11.188, 2.204], [4.718, 9.149, 0.033], [9.581, 3.897, 2.095], [4.527, 0.537, 11.157], [2.449, 4.964, 7.342], [9.148, 11.208, 6.13], [4.008, 6.609, 6.353]], "Ta": [[4.371, 7.648, 1.266], [1.155, 0.776, 8.135], [6.385, 10.338, 3.182], [9.942, 2.392, 9.717], [1.938, 6.481, 6.191], [9.921, 10.306, 0.415], [7.635, 6.233, 0.133], [4.071, 4.286, 8.449], [9.968, 6.457, 5.739], [1.887, 1.701, 3.398], [4.626, 1.859, 1.363], [8.244, 7.558, 7.973], [6.93, 2.756, 10.107], [9.718, 0.212, 4.111], [6.209, 10.492, 10.803], [3.573, 10.806, 5.523], [5.166, 2.597, 5.14], [7.164, 7.366, 3.572], [0.624, 8.075, 9.121], [10.105, 9.606, 6.649], [0.867, 4.385, 8.523], [4.516, 6.024, 4.631], [9.746, 5.669, 2.495]]}}, "run_times": ["melt and quench on the learned potential PET-MAD-S 1.6 (with VASP's single points, to correct its pressure), 6 runs (98 atoms): 5,559 to 6,025 s each on 4 vCPUs (AMD EPYC).", "r²SCAN+rVV10 relaxation in VASP, 6 runs (98 atoms): 1,122 to 6,409 s each on 16 vCPUs (AMD EPYC).", "r²SCAN response to a field in VASP, 4 runs (98 atoms): 1,746 to 3,825 s each on 16 vCPUs (AMD EPYC, Intel Xeon).", "r²SCAN+rVV10 force constants in VASP, 4 runs (98 atoms): 890 to 1,407 s each on 16 vCPUs (AMD EPYC, Intel Xeon).", "r²SCAN+rVV10 elastic constants in VASP, 6 runs (98 atoms): 1,095 to 2,349 s each on 16 vCPUs (AMD EPYC, Intel Xeon).", "HSE06 levels in VASP, 4 runs (98 atoms): 413 to 500 s each on 16 vCPUs (AMD EPYC).", "r²SCAN optical spectrum in VASP, 4 runs (98 atoms): 1,024 to 1,294 s each on 16 vCPUs (AMD EPYC)."]}